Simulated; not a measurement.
{"series": "CH2CO*, on the clean faces of conductors", "what_changes": "the face", "about": "These values are gathered from the members' own records, and the series may have further members that aren't given here. A pair of members is compared in the methods that have both. The methods disagree on it if two put it in opposite orders, each by more than any stated margin, and it's otherwise too close to tell if one is within that margin. Signs are counted likewise. A percentage is null where the mean size is within the margin. Agreement between methods doesn't show that they're right.", "quantities": [{"quantity": "the energy of CH2CO(g) → CH2CO*, in eV", "methods_and_checks": ["Plane-wave PAW DFT. rev-vdW-DF2 made the structures and vibrations, from starts that learned potentials proposed, and r²SCAN+rVV10, optB88-vdW and RPBE are single points on those structures. optB88-vdW is close kin to rev-vdW-DF2, so their agreement shows little, and RPBE has no dispersion, so it binds large fragments too weakly. A star marks what is adsorbed. Each fragment is alone in its cell on a clean face, where a film that grows is crowded and rough. Energies are electronic, with no zero-point energy unless they say so. Against 9 binding energies of H, O and small molecules on Ru, Rh and Ir, derived from measurements, the mean absolute error was 0.33 eV (29% of the mean size) in rev-vdW-DF2, 0.49 (43%) in r²SCAN+rVV10, 0.33 (29%) in optB88-vdW and 0.29 (25%) in RPBE. In rev-vdW-DF2, all of them were too strong. RPBE's error is mostly that of NH₃ and two alkanes, which it binds too weakly or not at all. In rev-vdW-DF2, 7 differences between them of over 0.2 eV (0.61 on average) were 25% off, and 100% had the right sign. So rev-vdW-DF2 missed our pass mark (0.2 eV and 25%, with differences under 50% off and 85% right in sign). Trends between faces are barely tested. No measured case had a halogen, a precursor or a large ligand, or was on Mo or a compound."], "members": [{"member": "Co(0001)", "rev-vdW-DF2": -1.44, "r²SCAN+rVV10": -1.46, "optB88-vdW": -1.35, "RPBE": -0.37}, {"member": "CoSi₂(111)", "rev-vdW-DF2": -1.72, "r²SCAN+rVV10": -2.03, "optB88-vdW": -1.64, "RPBE": -0.92}, {"member": "Cu(111)", "rev-vdW-DF2": -0.39, "r²SCAN+rVV10": -0.55, "optB88-vdW": -0.42, "RPBE": 0.16}, {"member": "Ir(100)", "rev-vdW-DF2": -2.39, "r²SCAN+rVV10": -2.75, "optB88-vdW": -2.3, "RPBE": -1.35}, {"member": "Ir(111)", "rev-vdW-DF2": -1.84, "r²SCAN+rVV10": -2.18, "optB88-vdW": -1.75, "RPBE": -0.87}, {"member": "Ir(211)", "rev-vdW-DF2": -2.22, "r²SCAN+rVV10": -2.44, "optB88-vdW": -2.17, "RPBE": -1.55}, {"member": "IrSi(011)", "rev-vdW-DF2": -2.06, "r²SCAN+rVV10": -2.45, "optB88-vdW": -1.93, "RPBE": -1.24}, {"member": "MnP-type RhSi(011)", "rev-vdW-DF2": -1.69, "r²SCAN+rVV10": -1.94, "optB88-vdW": -1.63, "RPBE": -0.87}, {"member": "Mo(110)", "rev-vdW-DF2": -2.82, "r²SCAN+rVV10": -3.07, "optB88-vdW": -2.79, "RPBE": -1.85}, {"member": "Mo(111)", "rev-vdW-DF2": -2.68, "r²SCAN+rVV10": -2.92, "optB88-vdW": -2.69, "RPBE": -1.89}, {"member": "Mo(321)", "rev-vdW-DF2": -3.0, "r²SCAN+rVV10": -3.3, "optB88-vdW": -2.86, "RPBE": -1.93}, {"member": "Ni(111)", "rev-vdW-DF2": -1.4, "r²SCAN+rVV10": -1.65, "optB88-vdW": -1.32, "RPBE": -0.4}, {"member": "NiSi(010)", "rev-vdW-DF2": -2.54, "r²SCAN+rVV10": -2.95, "optB88-vdW": -2.52, "RPBE": -1.64}, {"member": "Pt(111)", "rev-vdW-DF2": -1.85, "r²SCAN+rVV10": -2.11, "optB88-vdW": -1.83, "RPBE": -1.09}, {"member": "Rh(100)", "rev-vdW-DF2": -2.27, "r²SCAN+rVV10": -2.63, "optB88-vdW": -2.2, "RPBE": -1.23}, {"member": "Rh(111)", "rev-vdW-DF2": -1.78, "r²SCAN+rVV10": -2.08, "optB88-vdW": -1.71, "RPBE": -0.81}, {"member": "Rh(211)", "rev-vdW-DF2": -2.1, "r²SCAN+rVV10": -2.48, "optB88-vdW": -1.99, "RPBE": -0.92}, {"member": "Ru(0001)", "rev-vdW-DF2": -2.08, "r²SCAN+rVV10": -2.35, "optB88-vdW": -2.0, "RPBE": -1.1}, {"member": "Ru(10-11)", "rev-vdW-DF2": -2.58, "r²SCAN+rVV10": -2.88, "optB88-vdW": -2.49, "RPBE": -1.5}, {"member": "Ru(10-15)", "rev-vdW-DF2": -2.38, "r²SCAN+rVV10": -2.7, "optB88-vdW": -2.29, "RPBE": -1.27}, {"member": "RuAl(110)", "note": "In DFT 1 of its 4 starts didn't stay whole, and the lowest of those became CH2* + CO*, so this minimum may be a high and short-lived one, whose energy is no guide to how strongly the face binds it.", "rev-vdW-DF2": -2.13, "r²SCAN+rVV10": -2.36, "optB88-vdW": -2.06, "RPBE": -1.17}, {"member": "W(110)", "rev-vdW-DF2": -2.99, "r²SCAN+rVV10": -3.31, "optB88-vdW": -2.92, "RPBE": -2.02}, {"member": "δ-Ni₂Si(100)", "rev-vdW-DF2": -1.41, "r²SCAN+rVV10": -1.65, "optB88-vdW": -1.34, "RPBE": -0.68}], "agreement": {"margin": 0.05, "all methods but RPBE": {"on_each_member's_sign": {"agree": 23, "disagree": 0}, "on_each_pair's_order": {"agree": 231, "disagree": 4, "too_close_to_tell": 18}}, "all methods": {"on_each_member's_sign": {"agree": 22, "disagree": 1}, "on_each_pair's_order": {"agree": 215, "disagree": 12, "too_close_to_tell": 26}}, "r²SCAN+rVV10 against rev-vdW-DF2": {"on_each_member's_sign": {"agree": 23, "disagree": 0}, "on_each_pair's_order": {"agree": 232, "disagree": 1, "too_close_to_tell": 20}, "mean_difference": -0.282, "mean_absolute_difference_as_percent_of_the_mean_size": 13.6, "mean_absolute_difference_in_changes_between_members_as_percent_of_their_mean_size": 13.4}, "optB88-vdW against rev-vdW-DF2": {"on_each_member's_sign": {"agree": 23, "disagree": 0}, "on_each_pair's_order": {"agree": 238, "disagree": 0, "too_close_to_tell": 15}, "mean_difference": 0.0678, "mean_absolute_difference_as_percent_of_the_mean_size": 3.4, "mean_absolute_difference_in_changes_between_members_as_percent_of_their_mean_size": 6.6}, "RPBE against rev-vdW-DF2": {"on_each_member's_sign": {"agree": 22, "disagree": 1}, "on_each_pair's_order": {"agree": 221, "disagree": 6, "too_close_to_tell": 26}, "mean_difference": 0.924, "mean_absolute_difference_as_percent_of_the_mean_size": 44.5, "mean_absolute_difference_in_changes_between_members_as_percent_of_their_mean_size": 26.3}}}]}